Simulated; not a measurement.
{"formula": "HgMnSe2", "space_group": "R-3m", "property": "band gap", "method": {"name": "HSE06, without phonons or spin–orbit coupling", "program": "dft", "known_error": "In our tests HSE06 and r²SCAN disagreed on which magnets are half-metals, as on Co₂MnSi and Co₂FeSi, and we have no test of one spin's gap against measurement."}, "notes": ["HSE06 exaggerates a metal's splitting of the spins, and can make a half-metal of one that really has no such gap, or no moments.", "The calculation keeps the crystal's symmetry, so it could miss a gap that needs orbitals or charges to order, or atoms to pair.", "The remaining notes are on the crystal's structure and ground state.", "Without a U, r²SCAN+rVV10 can turn an insulating sulfide or selenide with moments into a metal, as r²SCAN did GaV₄S₈ in our tests, though most such metals had no gap in HSE06 either.", "r²SCAN+rVV10 can give a metal moments that are too large, or that the real one lacks, and can choose the wrong order."], "caution": "The crystal's structure or ground state is in some doubt; see the notes after the results.", "structure": {"cell": {"a": 3.523, "c": 25.727}, "sites": [["Hg", "3a", 0, 0, 0], ["Mn", "3b", 0, 0, 0.5], ["Se", "6c", 0, 0, 0.2216]], "relaxed_in": "r²SCAN+rVV10", "starting_structure": "a calculated one from the Alexandria database"}, "values": {"band_gap_eV": 0.0, "gap_of_one_spin_eV": 1.65}, "ground_state": {"method": "r²SCAN+rVV10", "program": "dft", "energy_above_hull_meV_per_atom": 98, "band_gap_eV": 0.0, "band_gap_with_spin_orbit_eV": 0.0, "magnetic_order": "ferromagnetic", "kind_of_order_is_decided_in_this_method": false}, "notes_on_the_results": {"notes": ["The valence and conduction bands overlap, by at least 0.62 eV.", "It is a half-metal in HSE06: the minority spin has a gap of 1.65 eV, with the Fermi level about 0.4 eV above the gap's lower edge.", "In r²SCAN+rVV10 it is a half-metal too.", "The remaining notes are on the crystal's structure and ground state.", "The crystal's strongest bonds, judged by their lengths, formed layers before its relaxation, and now form a three-dimensional network.", "Another structure of this formula, one built by analogy with a form of ZnMnSe₂, in space group R3m, lies 59 meV per atom below the crystal.", "The magnetic order is undecided, since the lowest states are too close to rank with confidence."]}, "run_times": {"this_property": ["HSE06 single point with band energies, 2 runs (4 atoms, 200 k-points, bands at 6 k-points, spin-polarised): 28 to 66 s each on 16 vCPUs (Intel Xeon).", "PBEsol+U single point, 6 runs (4 atoms, 32 k-points, spin-polarised): 6 s each on 4 vCPUs (Intel Xeon), summing to 36 s.", "PBEsol+U search for the lowest filling of the orbitals (4 atoms, 32 k-points, spin-polarised, light settings): 3 s on 4 vCPUs (Intel Xeon).", "Together these used 28 vCPU-minutes."]}}